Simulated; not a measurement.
{"formula": "Pb3(B3O7)(NO3)", "space_group": "Pnma", "property": "relaxed structure and ground state", "method": {"name": "BEEF-vdW", "program": "VASP 6.6.1", "in_general": "The crystal is relaxed with density functional theory in VASP, a plane-wave PAW code, using BEEF-vdW, a nonlocal van der Waals functional that was trained on molecules, solids and surfaces, with spin. DFT starts from a learned potential's guess (PET-MAD or PET-OMat) where that lies near the starting structure, and from the starting structure too where the guess goes far. A few collinear magnetic orders are tried wherever a moment survives, and the relaxation keeps the starting symmetry unless such an order lowers it. All this is at 0 K, for perfectly ordered crystals, without zero-point energy, spin–orbit coupling or a Hubbard U. VASP gives the energies, forces and stresses, and our own optimiser moves the atoms and the cell, with the stress corrected for the finite cutoff.", "caveats": ["Spin–orbit coupling, which is left out, may narrow this gap. In our tests on 186 insulators with lead, pooled over methods from PBE and r²SCAN to hybrids and G₀W₀, it took 0.3 eV off the gap in the median, and up to 1.4."]}, "values": {"volume_Å3_per_atom": 14.78, "density_g_per_cm3": 5.47, "formation_energy_eV_per_atom": -1.614, "band_gap_eV": 3.2, "least_direct_gap_eV": 3.23, "magnetic_order": "none"}, "structure": {"cell": {"a": 10.694, "b": 8.223, "c": 11.431}, "sites": [["Pb", "4c", 0.2269, 0.25, 0.0432], ["Pb", "8d", 0.0769, 0.5239, 0.765], ["B", "4c", 0.1614, 0.25, 0.3085], ["B", "8d", 0.1289, 0.1013, 0.4981], ["N", "4c", 0.3942, 0.25, 0.595], ["O", "4c", 0.0552, 0.25, 0.2245], ["O", "4c", 0.1089, 0.25, 0.5558], ["O", "4c", 0.2805, 0.25, 0.2406], ["O", "4c", 0.3816, 0.25, 0.7051], ["O", "8d", 0.0969, 0.6167, 0.0403], ["O", "8d", 0.1255, 0.5388, 0.5627], ["O", "8d", 0.1562, 0.099, 0.3806]], "relaxed_in": "BEEF-vdW", "starting_structure": "a measured one from the Crystallography Open Database", "before_relaxation": {"space_group": "Pnma", "cell": {"a": 10.348, "b": 7.891, "c": 11.212}, "sites": [["Pb", "4c", 0.2237, 0.25, 0.0362], ["Pb", "8d", 0.0867, 0.5191, 0.7647], ["B", "4c", 0.1539, 0.25, 0.3043], ["B", "8d", 0.1232, 0.0974, 0.4963], ["N", "4c", 0.3838, 0.25, 0.5942], ["O", "4c", 0.0437, 0.25, 0.2223], ["O", "4c", 0.1002, 0.25, 0.5538], ["O", "4c", 0.2734, 0.25, 0.2332], ["O", "4c", 0.3616, 0.25, 0.7012], ["O", "8d", 0.1024, 0.6151, 0.0377], ["O", "8d", 0.1209, 0.5484, 0.561], ["O", "8d", 0.1527, 0.0952, 0.3767]]}}, "measured": ["Measured at an unlisted temperature: a = 10.348 Å, b = 7.891 Å and c = 11.212 Å (Song et al., Inorganic Chemistry, 2013; COD 4335616). The relaxed volume is 9.8% larger. In the measured cell, the relaxed fractional coordinates put every atom within 0.22 Å of its measured place."], "notes_on_the_results": {"notes": ["Relaxed Pb₃(B₃O₇)(NO₃): space group Pnma, 68 atoms in the primitive cell, 14.78 Å³ per atom, 5.47 g/cm³", "Neighbours: Pb1 has 4 O (1 at 2.33, 2 at 2.36 and 1 at 2.77 Å) [PbO₄, all to one side, with angles of 56, 75, 95 and 112°; 2 more O at 3.32 Å]. Pb2 has 3 O (1 at 2.34, 1 at 2.37 and 1 at 2.42 Å) [distorted PbO₃ trigonal pyramid]. B1 has 4 O at 1.49 Å. B2 has 3 O (2 at 1.37 and 1 at 1.41 Å). N has 3 O at 1.27 Å. O1 has 1 B at 1.49 Å and 3 Pb (2 at 2.34 and 1 at 2.77 Å). O2 and O7 have 2 B at 1.37 to 1.49 Å (121 to 122° apart). O3 has 1 B at 1.49 Å and 3 Pb (1 at 2.33 and 2 at 2.42 Å). O4 and O5 have 1 N at 1.27 Å. O6 has 1 B at 1.37 Å and 2 Pb at 2.36 and 2.37 Å. The shortest Pb–Pb distance is 3.72 Å.", "Formation energy: −1.614 eV per atom, from fcc Pb (space group Fm-3m), α-rhombohedral B (space group R-3m), N₂ molecules and O₂ molecules.", "Magnetism: no moments survive from a start with parallel spins.", "Band gap (BEEF-vdW): 3.20 eV, indirect, from Γ to the zone-boundary point k = (0.5, 0, 0.5). The least direct gap is 3.23 eV, at the zone-boundary point k = (0.5, 0, 0.5). Spin–orbit coupling, which is left out, may narrow this gap. In our tests on 186 insulators with lead, pooled over methods from PBE and r²SCAN to hybrids and G₀W₀, it took 0.3 eV off the gap in the median, and up to 1.4. Here k is in the reciprocal axes of the conventional cell."]}, "run_times": {"this_calculation": ["The learned potential PET-MAD, first guess at the structure, which DFT may not use (68 atoms): 22 s on 4 vCPUs (Intel Xeon).", "VASP, BEEF-vdW single point (68 atoms, 8 k-points, spin-polarised, light settings): 14 min on 32 vCPUs (AMD EPYC).", "The learned potential PET-OMat, finite-difference Hessian to precondition DFT's relaxation, 2 runs (68 atoms): 17 to 20 s each on 4 vCPUs.", "VASP, BEEF-vdW relaxation, 2 runs (68 atoms): 45 min (24 k-points, 3 steps) and 49 min (8 k-points, 6 steps) on 32 vCPUs.", "VASP, BEEF-vdW single point with band energies (68 atoms, 12 k-points, bands at 68 k-points): 67 min on 32 vCPUs (AMD EPYC).", "Together these used 93 vCPU-hours."]}}